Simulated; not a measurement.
{"step": "Pt(MeCp)(CH3)3* → Pt(MeCp)(CH2)(CH3)2* + H*", "abbreviations": {"MeCp": "methylcyclopentadienyl, C6H7"}, "face": "PtSi(011)", "about": "Part of a network of reactions for the thermal atomic layer deposition of PtSi on itself. The slab was cut from the crystal at rev-vdW-DF2's lattice (a = 5.657, b = 3.626, c = 5.967 Å), and is 8.2 Å thick, with its lowest 50% of atoms held and Si outermost. In rev-vdW-DF2 it had the lowest surface energy of 37 endings of 9 low-index faces that aren't polar, each in its smallest cell, at chemical potentials midway between those of the film's equilibria with its two neighbouring solids. In rev-vdW-DF2's tests of this slab with Cl, CO and an adatom, a finer k-mesh than the energies' moved an energy of adsorption by up to 0.02 eV (1.4%), and more held layers by 0.11 eV (9.7%), where the percentages are of those energies' mean size.", "method": "Plane-wave PAW DFT in our DFT code. rev-vdW-DF2 made the structures and vibrations, from starts that learned potentials proposed, and r²SCAN+rVV10, optB88-vdW and RPBE are single points on those structures. optB88-vdW is close kin to rev-vdW-DF2, so their agreement shows little, and RPBE has no dispersion, so it binds large fragments too weakly. A star marks what is adsorbed. Each fragment is alone in its cell on a clean face, where a film that grows is crowded and rough. Energies are electronic, with no zero-point energy unless they say so. The slab is Pt48Si48, with its lowest 48 atoms held, in a cell of 1.58 nm² by 27.5 Å, with a dipole correction. Its k-mesh is 2×2 shifted for structures and 2×2 shifted for energies, which are extrapolated from a Gaussian smearing of 0.2 eV. Each energy had a search for lower electronic states. rev-vdW-DF2's also tested for a magnet, and the other methods have spin only where it found one. Wavenumbers are with the slab held still, so by the reduced mass the stretch of a bond to one of its atoms is too low, by up to about half where that atom is much the lighter. Reactants and products are each at their lowest found, and apart, from runs that aren't among those timed here. For a metal complex that any cycle doses, a whole silane, H2, O2, O3 and N2O, that is only among the forms in which it lands from the gas. Free molecules and solids were relaxed in rev-vdW-DF2 too, in cells and meshes of their own, and each method has one cutoff for them and the slab. Atoms count as bonded within 1.22 times the sum of their covalent radii plus 0.1 Å, and hollows of different stacking aren't told apart.", "search": "The learned potential PET-MAD began 18 scans and 40 guesses with the bonds half made, and refined the lowest, which it also tried at 24 other places. Another learned potential climbed from 32 copies of the lowest tops. DFT tried 3 of the lowest paths, and a lower one may exist. Moves between sites and conformers are taken to be faster than the step. One calculator jumped between all these structures, which is the likely cause of any warning on its trajectory's energy.", "known_errors": ["Against 15 barriers of small molecules on Ru, Rh, Ir and NiAl, derived from measurements (three are those of functionals that match molecular beams, one of them RPBE), the mean absolute error was 0.41 eV (46% of the mean size) in rev-vdW-DF2, 0.50 (55%) in r²SCAN+rVV10, 0.35 (39%) in optB88-vdW and 0.16 (18%) in RPBE. On average rev-vdW-DF2 put the 7 from the gas 0.56 eV (77%) too low, the 5 splittings on the surface 0.29 eV (31%) too low and the 3 recombinations 0.28 eV (22%) too high. In rev-vdW-DF2, 29 differences between them of over 0.2 eV (0.87 on average) were 58% off, and 86% had the right sign. So rev-vdW-DF2 missed our pass mark (0.2 eV and 25%, with differences under 50% off and 85% right in sign). RPBE met it. Trends between faces are barely tested. No measured case had a halogen, a precursor or a large ligand, or was on Mo or a silicide.", "In all 26 whole reactions that were checked against tabulated enthalpies (of metal halides, carbonyls and RuO₄), all four methods put the way from the gaseous precursor to the film too far uphill, by a mean 1.6 to 1.9 eV a molecule (47% to 57% of the mean size). Their spread doesn't show this error, and how it's shared among the steps is unknown.", "A random 162 steps were searched again on PET-MAD alone, about three times as hard and from another seed. In rev-vdW-DF2 its top was over 0.1 eV lower (about 14% of a typical barrier) in 24, and that much higher in 11. Only 10 of the lower ones were converged saddles that lead to the products, and those were at most 0.5 eV lower.", "As a test of the program alone, VASP made r²SCAN+rVV10 single points on the same structures for 1099 steps of smaller fragments without spin. Its barriers differed from our DFT code's by a mean 0.004 eV (0.6% of their mean size), and by at most 0.03."], "outcome": "The top is a saddle that was converged on DFT's forces, with a negative curvature along its mode. DFT relaxations from its two sides gave the structures before and after it. Those could stop at 0.05 eV/Å, so either may be a shelf and no true minimum.", "top_above_the_reactants_eV": {"r²SCAN+rVV10": 1.54, "optB88-vdW": 1.57, "RPBE": 1.64}, "top_above_the_free_molecule_eV": {"r²SCAN+rVV10": 0.29, "optB88-vdW": 0.45, "RPBE": 1.71, "signs": "agree"}, "reaction_energy_eV": {"rev-vdW-DF2": -1.84, "r²SCAN+rVV10": -2.28, "optB88-vdW": -1.8, "RPBE": -0.95, "range": "1.33 eV, 77% of their mean size (0.48 eV without RPBE)", "signs": "agree"}, "rates": {"about": "By transition-state theory, at kT/h over the highest in free energy of the top and the two sides, with no tunnelling, diffusion or count of equivalent paths. Where two fragments meet, a constant is per site, and is to be multiplied by both coverages. The adsorbate's atoms vibrate harmonically on a rigid slab, with imaginary modes and those under 50 cm⁻¹ raised to that, which understates the entropy of what is loosely bound.", "°C": [200, 300, 400], "forward": {"rev-vdW-DF2_zero_point_change_to_the_top_eV": -0.16, "rev-vdW-DF2_prefactor_over_the_top_at_300_°C_per_s": "1.7e+12", "log10_rate_constant_per_s": {"rev-vdW-DF2": [-2.2, 0.4, 2.2], "r²SCAN+rVV10": [-2.5, 0.1, 1.9], "optB88-vdW": [-2.8, -0.1, 1.7], "RPBE": [-3.6, -0.8, 1.2], "range": [1.4, 1.2, 1.0], "range_without_RPBE": [0.6, 0.5, 0.5]}}, "backward": {"rev-vdW-DF2_zero_point_change_to_the_top_eV": -0.09, "rev-vdW-DF2_prefactor_over_the_top_at_300_°C_per_s": "3.3e+14", "log10_rate_constant_per_s": {"rev-vdW-DF2": [-20.3, -14.1, -9.8], "r²SCAN+rVV10": [-25.5, -18.4, -13.4], "optB88-vdW": [-20.6, -14.3, -9.9], "RPBE": [-12.3, -7.5, -4.2], "range": [13.2, 10.9, 9.2], "range_without_RPBE": [5.2, 4.3, 3.6]}}, "from_the_gas": {"about": "Of an ideal gas that is trapped at every collision, and then either leaves or takes this step, on 15 sites a nm².", "collisions_per_site_and_s_at_10_Pa": [4500.0, 4100.0, 3800.0], "log10_chance_per_collision": {"rev-vdW-DF2": [-10.2, -9.4, -8.8], "r²SCAN+rVV10": [-8.1, -7.6, -7.2], "optB88-vdW": [-9.8, -9.1, -8.5], "RPBE": [-23.2, -20.1, -17.9], "range": [15.1, 12.5, 10.7], "range_without_RPBE": [2.1, 1.8, 1.6]}}}, "in_rev-vdW-DF2": {"apart": {"Pt(MeCp)(CH3)3*": "C to 1 Si", "Pt(MeCp)(CH2)(CH3)2*": "Pt to 1 Pt; C to 1 Si (×3)", "H*": "H to 1 Si"}, "along_the_path": {"before": {"eV_against_the_top_on_the_structures_mesh": -1.03, "parting_C2–H3_Å": 1.11, "bonded": "no bond to the slab"}, "top": {"eV_against_the_top_on_the_structures_mesh": 0.0, "parting_C2–H3_Å": 1.52, "bonded": "C to 1 Si; H to 1 Si"}, "after": {"eV_against_the_top_on_the_structures_mesh": -1.52, "parting_C2–H3_Å": 3.25, "bonded": "C to 1 Si; H to 1 Pt"}}, "at_the_top": {"bonds_to_the_slab_Å": {"C2–Si(s)": [2.03], "H3–Si(s)": [1.65]}, "own_bonds_Å": {"Pt1–C2": 2.09, "Pt1–C6": 2.08, "Pt1–C10": 2.08, "Pt1–C18": 2.38, "C14–C18": 1.49, "Pt1–C19": 2.35, "C18–C19": 1.45, "Pt1–C21": 2.3, "C19–C21": 1.42, "Pt1–C23": 2.26, "C21–C23": 1.44, "Pt1–C25": 2.32, "C18–C25": 1.42, "C23–C25": 1.44}, "bader_charge_e": -0.36, "bader_charges_e": {"C2": -0.63, "C6": -0.09, "C10": -0.08, "C14": 0.03, "C18": -0.06, "C19": -0.1, "C21": -0.07, "C23": -0.11, "C25": -0.08}, "work_function_eV": {"clean": 5.07, "with_it": 4.24}, "largest_move_of_a_slab_atom_Å": 0.15, "wavenumbers_cm-1": "1334i 21 29 43 54 64 74 109 112 123 148 150 177 193 227 254 277 283 322 335 360 418 500 525 536 569 579 618 769 788 790 808 824 835 849 854 857 888 908 929 962 1008 1010 1014 1030 1045 1210 1219 1225 1236 1318 1321 1344 1369 1389 1401 1410 1419 1425 1425 1434 1472 1511 2872 2922 2926 2941 2965 2977 3011 3012 3022 3031 3038 3123 3130 3138 3155", "structure_Å": "Pt1 0.00 0.00 3.40; C2 1.40 0.32 1.88; H3 0.38 1.10 1.06; H4 2.06 -0.57 1.90; H5 2.02 1.21 2.04; C6 0.36 -2.05 3.22; H7 1.29 -2.25 2.67; H8 0.44 -2.48 4.23; H9 -0.48 -2.50 2.68; C10 1.71 -0.03 4.59; H11 2.13 0.98 4.62; H12 1.42 -0.36 5.59; H13 2.46 -0.73 4.19; C14 -0.99 3.33 2.96; H15 -0.21 3.79 3.60; H16 -1.87 3.99 2.98; H17 -0.62 3.32 1.93; C18 -1.35 1.96 3.44; C19 -2.03 0.94 2.67; H20 -2.30 1.02 1.62; C21 -2.29 -0.16 3.52; H22 -2.79 -1.09 3.22; C23 -1.75 0.13 4.82; H24 -1.83 -0.50 5.70; C25 -1.20 1.45 4.76; H26 -0.71 1.97 5.58; Si(s) 1.10 0.20 -0.13"}}, "notes": ["Pt(MeCp)(CH3)3* is taken as it lands from the gas, with no full bond from its Pt to the slab. A form with one may be much lower, and may be the one in which it lands on another face."], "run_times": ["a search for a fragment's poses with the learned potential PET-MAD (122 atoms): 1,236 s on 16 vCPUs (AMD EPYC).", "a search for a step's saddles with the learned potential PET-MAD (122 atoms): 2,229 s on 16 vCPUs (AMD EPYC).", "rev-vdW-DF2 search for a saddle and its ends in our DFT code, with the learned potential PET-MAD choosing the steps, 2 runs (122 atoms): 1,148 to 5,505 s each on 16 vCPUs (AMD EPYC).", "rev-vdW-DF2 relaxation of a slab in our DFT code (96 atoms): 43 s on 16 vCPUs (AMD EPYC).", "rev-vdW-DF2 single point on a slab in our DFT code, with a search for lower electronic states, 3 runs (96 to 122 atoms): 36 to 480 s each on 16 vCPUs (AMD EPYC, Intel Xeon).", "r²SCAN+rVV10 single point on a slab in our DFT code, with a search for lower electronic states, 2 runs (96 to 122 atoms): 139 to 556 s each on 16 vCPUs (AMD EPYC, Intel Xeon).", "optB88-vdW single point on a slab in our DFT code, with a search for lower electronic states, 2 runs (96 to 122 atoms): 39 to 55 s each on 16 vCPUs (AMD EPYC).", "RPBE single point on a slab in our DFT code, with a search for lower electronic states, 2 runs (96 to 122 atoms): 25 to 43 s each on 16 vCPUs (AMD EPYC).", "searches for saddles and their ends with a learned potential, and not DFT (122 atoms): 34 s on one shared H100.", "rev-vdW-DF2 force constants of an adsorbate by finite differences in our DFT code, 5 runs (122 atoms): 674 to 2,916 s each on 16 vCPUs (AMD EPYC, Intel Xeon)."]}